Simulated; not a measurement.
{"formula": "C7H11O15S2Sc3", "space_group": "P-1", "property": "band gap", "method": {"name": "HSE06, without phonons or spin–orbit coupling, but for the values that name the coupling", "program": "dft", "known_error": "In our tests on crystals other than halides to which it gave 4 to 6 eV, HSE06 missed 14 measured band gaps by 0.4 eV on average, nearly always too narrow, and 28 edges of absorption by as much, either way."}, "notes": ["Coordinates of k are in the reciprocal axes of the conventional cell."], "structure": {"cell": {"a": 7.744, "b": 9.593, "c": 11.588, "alpha": 65.91, "beta": 81.16, "gamma": 85.2}, "sites": [["Sc", "2i", 0.0045, 0.1278, 0.3517], ["Sc", "2i", 0.0717, 0.4618, 0.88], ["Sc", "2i", 0.1494, 0.4552, 0.4102], ["H", "2i", 0.0549, 0.6989, 0.2204], ["H", "2i", 0.1091, 0.7281, 0.4599], ["H", "2i", 0.1993, 0.1315, 0.8344], ["H", "2i", 0.253, 0.9145, 0.4456], ["H", "2i", 0.2648, 0.6967, 0.7268], ["H", "2i", 0.2668, 0.4801, 0.0617], ["H", "2i", 0.3074, 0.2369, 0.3426], ["H", "2i", 0.297, 0.8565, 0.2173], ["H", "2i", 0.3141, 0.4006, 0.6252], ["H", "2i", 0.3851, 0.2652, 0.5866], ["H", "2i", 0.4947, 0.7116, 0.9141], ["C", "2i", 0.1318, 0.1171, 0.0744], ["C", "2i", 0.2367, 0.0052, 0.0302], ["C", "2i", 0.2578, 0.0305, 0.9018], ["C", "2i", 0.3116, 0.8751, 0.1175], ["C", "2i", 0.3549, 0.9267, 0.8611], ["C", "2i", 0.4019, 0.7704, 0.0749], ["C", "2i", 0.4259, 0.7945, 0.9466], ["O", "2i", 0.0462, 0.5909, 0.2446], ["O", "2i", 0.0487, 0.221, 0.9955], ["O", "2i", 0.0818, 0.6225, 0.4795], ["O", "2i", 0.1264, 0.9178, 0.4638], ["O", "2i", 0.133, 0.0979, 0.1887], ["O", "2i", 0.1407, 0.6761, 0.7422], ["O", "2i", 0.1551, 0.4795, 0.0341], ["O", "2i", 0.1865, 0.2678, 0.3603], ["O", "2i", 0.2102, 1.0037, 0.658], ["O", "2i", 0.3045, 0.3542, 0.5666], ["O", "2i", 0.3276, 0.378, 0.8169], ["O", "2i", 0.3937, 0.5713, 0.3098], ["O", "2i", 0.4638, 0.4824, 0.1366], ["O", "2i", 0.4632, 0.8289, 0.6819], ["O", "2i", 0.5006, 0.0975, 0.6342], ["S", "2i", 0.3867, 0.9655, 0.6962], ["S", "2i", 0.4868, 0.5977, 0.1827]], "relaxed_in": "r²SCAN+rVV10", "starting_structure": "a measured one from the Crystallography Open Database"}, "values": {"band_gap_eV": 4.71, "gap_type": "indirect", "valence_top_at": "zone-boundary point k = (0, 0, 0.5)", "conduction_bottom_at": "zone-boundary point k = (0.5, 0.5, 0)", "least_direct_gap_eV": 4.76, "least_direct_gap_at": "zone-boundary point k = (0.5, 0.5, 0)", "band_gap_with_spin_orbit_eV": 4.71}, "ground_state": {"method": "r²SCAN+rVV10", "program": "dft", "energy_above_hull_meV_per_atom": 108, "band_gap_eV": 3.79, "magnetic_order": "none"}, "notes_on_the_results": {"notes": ["Spin–orbit coupling doesn't change the gap in r²SCAN on this structure, and so is taken not to change HSE06's."]}, "run_times": {"this_property": ["HSE06 single point with band energies (76 atoms, 8 k-points, bands at 6 k-points): 47 s on 32 vCPUs (AMD EPYC).", "r²SCAN single point, 2 runs (76 atoms): 12 s (18 k-points) and 33 s (60 k-points) on 16 vCPUs (AMD EPYC).", "r²SCAN single point with band energies, 2 runs (76 atoms, 18 k-points): 39 s (bands at 53 k-points) and 62 s (bands at 96 k-points) on 16 vCPUs (AMD EPYC).", "r²SCAN+SOC single point with band energies (76 atoms, 18 k-points, with a search for the band edges over many further k-points): 68 s on 16 vCPUs (AMD EPYC).", "Together these used 82 vCPU-minutes.", "Of these, the runs added for a study of the band edges with spin–orbit coupling (methods run: r²SCAN, r²SCAN+SOC) used 57 vCPU-minutes.", "A calculation may also rest on runs that weren't added for it."]}}